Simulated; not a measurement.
{"formula": "Ca3Cu", "space_group": "P4/mmm", "property": "orbital make-up of the electronic states", "method": {"name": "r²SCAN, with Löwdin's projections of the states", "program": "our DFT code", "known_error": "In our tests on 61 crystals, our DFT code and VASP agreed within 0.05 eV on a centre and 1 point on a share nine times in ten, but another choice of orbitals often changes a share by 10 to 60% of itself, and typically moves a centre by 0.1 eV, or by 0.3 for an early metal's d and 0.7 for a metal's p."}, "notes": ["Our DFT code projects the states on free atoms' orbitals, made orthogonal by Löwdin's method, and our own script averages over energy, so counts and shares are approximate.", "A shell's centre is the mean energy of the middle 80% of its filled states, over all its element's atoms, and its marks are the means around their 10% and 90% points. Its count includes its share of the bonds, so a formally empty shell has one too.", "Energies are from the Fermi level, and states are counted down to −12 eV. A shell may have gaps between its marks, so its centre is a mean and needn't be a level. Weight in a distant band can pull a mark far out, and the centre too.", "Densities of states are of both spins, and are converged to about 5%, except beside narrow peaks and in dips. Those at the Fermi level are averaged over about 0.1 eV, so beside a steep edge they take in its tail.", "The rest of the states lies in shells that aren't named, such as most elements' outer s, or in no orbital, as between the atoms. Most metals' empty p shells aren't projected on, so their neighbours' counts and shares take in part of that weight.", "The empty d shell of Ca is projected on for the shares, and not for the counts.", "The d shell of Ca is wide enough to take in part of the neighbours' states, so its weight at the Fermi level can be too high."], "caution": "The crystal's structure or ground state is in some doubt; see the notes after the results.", "structure": {"cell": {"a": 3.649, "c": 9.55}, "sites": [["Ca", "1a", 0, 0, 0], ["Ca", "2h", 0.5, 0.5, 0.3215], ["Cu", "1b", 0, 0, 0.5]], "relaxed_in": "r²SCAN", "starting_structure": "a calculated one from the Alexandria database"}, "values": {"filled_shells": {"Cu 3d": {"electrons_per_atom": 9.9, "centre_eV": -2.79, "lower_mark_eV": -3.0, "upper_mark_eV": -2.5}}, "states_at_the_fermi_level_per_eV_per_atom": 0.93, "mean_states_per_eV_per_atom_in_ranges_from_the_fermi_level": {"−1.5 to 0 eV": 0.58, "−0.3 to 0 eV": 0.92, "0 to 0.3 eV": 0.97, "0 to 1.5 eV": 1.03}, "shares_at_the_fermi_level_percent": {"Ca 3d": 65, "Cu 3d": 1, "the rest": 34}, "states_at_the_fermi_level_per_eV_per_atom_of_its_element": {"Ca 3d": 0.8, "Cu 3d": 0.055}}, "ground_state": {"method": "r²SCAN", "program": "our DFT code", "energy_above_hull_meV_per_atom": 70, "magnetic_order": "none"}, "notes_on_the_results": {"notes": ["Within 1.5 eV of the Fermi level the density of states, per eV and atom and averaged over about 0.1 eV, is highest (1.61) at +1.45 eV. Within 1.5 eV of the Fermi level it is lowest (0.37) at −1.35 eV.", "The remaining notes are on the crystal's structure and ground state.", "Another structure of this formula, one built by analogy with a form of Ca₃Au, in space group Pnma, lies 40 meV per atom below the crystal."]}, "run_times": {"this_property": ["Our DFT code, r²SCAN single point with density of states, 2 runs (4 atoms, 400 k-points, 2,268-point k-mesh for the density of states): 32 to 34 s each on 4 vCPUs (Intel Xeon).", "Of these, the runs added for the analysis of the shells (methods run: r²SCAN) used 2.1 vCPU-minutes.", "Of these, the runs added for the analysis of the Fermi level (methods run: r²SCAN) used 2.3 vCPU-minutes.", "A calculation may also rest on runs that weren't added for it."]}}